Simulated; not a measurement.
{"formula": "TiRhPtIn", "space_group": "I-4m2", "property": "surface energy and work function", "of": {"face": "(1 1 2)", "termination": "TiRhPtIn, with TiRhPtIn at 2.30 Å beneath it as cut"}, "method": {"name": "r²SCAN on a slab", "program": "dft", "known_error": "In our r²SCAN tests, work functions were 0.2 eV too low on average and up to 0.7 (37 faces of 16 crystals), and five elements' mean surface energies within 21% of measurement; compounds' are untested."}, "notes": ["The surface stress is rough: in our test on one face of a metal, it went from 0.8 to 1.9 N/m with the mesh and the thickness.", "The cut breaks 7.2 Pt–In (2.78 Å), 7.2 Rh–In (2.78 Å), 7.2 Rh–Pt (2.91 Å), 7.2 Ti–In (2.91 Å), 7.2 Ti–Pt (2.78 Å) and 7.2 Ti–Rh (2.78 Å) bonds per nm², for the two new faces together.", "The slab is bare and stoichiometric. A learned potential (PET-OMat) chose its cut and starting positions, from which r²SCAN relaxed it. A reconstruction may have been missed, and no other thickness was tried.", "The values leave out spin–orbit coupling."], "structure": {"cell": {"a": 4.113, "c": 7.495}, "sites": [["Ti", "2a", 0, 0, 0], ["Rh", "2c", 0, 0.5, 0.25], ["Pt", "2d", 0, 0.5, 0.75], ["In", "2b", 0, 0, 0.5]], "relaxed_in": "r²SCAN", "starting_structure": "a calculated one from the Alexandria database", "slab": {"atoms": 28, "thickness_A": 16.1, "surface_cell": {"a": 4.74, "b": 5.82, "gamma": 90.0}}}, "values": {"surface_energy_J_per_m2": 1.44, "work_function_eV": 4.39, "tensile_surface_stress_averaged_over_directions_N_per_m": 2.9, "outer_atoms_move_out_from_slab_middle_A": {"In": 0.36, "Pt": -0.07, "Rh": -0.15, "Ti": -0.2}}, "ground_state": {"method": "r²SCAN", "program": "dft", "energy_above_hull_meV_per_atom": 25, "magnetic_order": "none"}, "run_times": {"this_property": ["The learned potential PET-OMat, first guess at the structure, which DFT may not use (4 atoms): 7 s on 4 vCPUs (AMD EPYC).", "The learned potential PET-OMat, screening and relaxations of candidate slabs, 3 runs (at most 112 atoms): from 25 s (1 face) to 1.7 min (13 faces) on 16 vCPUs (AMD EPYC), summing to 2.8 min.", "r²SCAN relaxation in a fixed cell, 5 runs (cell with vacuum): from 22 s (16 atoms, 81 k-points, 5 steps) to 95 s (32 atoms, 40 k-points, 9 steps) on 16 vCPUs, summing to 4.3 min.", "r²SCAN single point, 7 runs: from 16 s (8 atoms, 1,800 k-points) to 2.0 min (32 atoms, 96 k-points, cell with vacuum) on 16 vCPUs, summing to 5.8 min.", "r²SCAN single point, 3 runs (4 atoms): from 1.9 min (3,528 k-points) to 3.3 min (3,480 k-points) on 4 vCPUs (Intel Xeon), summing to 7.1 min.", "Together these used 3.9 vCPU-hours.", "These runs were for 5 cuts of its faces together."]}}